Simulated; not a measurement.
{"formula": "Tl4AcNp3O12", "space_group": "Im-3m", "property": "magnetic ground state among collinear orders", "method": {"name": "r²SCAN", "program": "dft", "known_error": "On compounds of Ce, Yb and the actinides in our tests, it told rightly whether a magnet has a net moment or is an antiferromagnet in 29 of 41, and gave moments to 30 of 43 that have no magnetic order."}, "notes": ["The moments are spins alone, and a site's is that within a sphere whose radius is about 0.4 of its atom's shortest bond.", "A label such as O1 counts that element's sites, in the structure's order.", "The values with spin–orbit coupling rest on a further run, with no atom moved and the spins started along c. All the others leave it out. A small change in an actinide's spin doesn't show that the coupling matters little.", "A partly filled 5f shell has several states in r²SCAN, and a calculation can end in one that is up to 0.1 eV per atom above the lowest, with another gap and another ranking of the magnetic orders.", "The moments on neptunium are the spins alone, without the orbital moment, which opposes the spin and is usually as large or larger. The real moments on neptunium, and their order, may be quite different, or they may vanish.", "r²SCAN puts the filled 5f levels of neptunium too high and the empty ones too low, so the real gap may be much wider than r²SCAN's, as it was by 1.5 to 2 eV in our tests of three dioxides.", "The ground state's band edges weren't searched for again with spin–orbit coupling, so its gap with that may be too wide. The ground state's two gaps alone don't show whether spin–orbit coupling has inverted the bands.", "With spin–orbit coupling a gap in r²SCAN is usually too narrow, unless the bands are inverted, so it needn't be nearer the real one than the gap without."], "caution": "Some of these results are doubtful; see the notes after them.", "structure": {"cell": {"a": 8.783}, "sites": [["Tl", "8c", 0.25, 0.25, 0.25], ["Ac", "2a", 0, 0, 0], ["Np", "6b", 0, 0.5, 0.5], ["O", "12d", 0.25, 0, 0.5], ["O", "12e", 0.2775, 0, 0]], "relaxed_in": "r²SCAN", "starting_structure": "a calculated one from the Alexandria database"}, "values": {"magnetic_order": "antiferromagnetic", "kind_of_order_is_decided_in_this_method": false, "net_moment_μB_per_formula_unit": 0.0, "site_moments_μB": {"Np": [1.68, -1.68, 0.98, -0.98], "O1": [0.06, -0.06, 0.0], "O2": [0.08, -0.08, 0.04, -0.04]}, "with_spin_orbit": {"sizes_of_spin_moments_μB": {"Np": {"from": 0.9, "to": 1.52}}}, "without_it_on_the_same_k_points": {"sizes_of_spin_moments_μB": {"Np": {"from": 0.98, "to": 1.68}}}, "list_of_orders_from_another_structure_or_filling": [{"order": "parallel spins", "energy_meV_per_magnetic_atom": 0}, {"order": "spins opposed in 1/3 of the Np–Np pairs at 4.39 Å and 2/3 at 6.20 Å", "energy_meV_per_magnetic_atom": 2.4}, {"order": "spins opposed in half of the Np–Np pairs at 4.39 Å and half at 6.20 Å", "energy_meV_per_magnetic_atom": 3.7}, {"order": "spins opposed in 2/3 of the Np–Np pairs at 4.39 Å and 2/3 at 6.20 Å", "energy_meV_per_magnetic_atom": 10.9}, {"order": "the ground state's order (spins opposed in 2/3 of the Np–Np pairs at 4.39 Å and half at 6.20 Å)", "energy_meV_per_magnetic_atom": 11.8}, {"order": "spins opposed in all of the Np–Np pairs at 4.39 Å and none at 6.20 Å", "energy_meV_per_magnetic_atom": 28}]}, "ground_state": {"method": "r²SCAN", "program": "dft", "energy_above_hull_meV_per_atom": 43}, "notes_on_the_results": {"notes": ["By their coarse meshes of k-points, the list's energies can be several meV off.", "The runs in the list of orders had another structure, spin state or filling of the orbitals than the ground state, so their energies don't measure the coupling of its spins.", "The magnetic order is undecided, since the lowest states are too close to rank with confidence. One of them has a net moment of 2.0 μB per formula unit, and the values are for another. Spins are opposed in 2/3 of the Np–Np pairs at 4.39 Å and in half at 6.21 Å. The pairs that O bridges at over 140° are Np–O–Np at 4.39 Å (180°), 2/3 opposed.", "This is the lowest state found from 15 collinear starts. The list's distances and energies, per Np, are from rougher runs with fewer k-points, on the structure to which parallel spins first relaxed. With the two compared states relaxed and with the full k-points, this state lies 4.2 meV per Np below parallel spins. The gap depends on the order: in r²SCAN and on the same k-points, another state, with a net moment of 2.0 μB per formula unit, has a gap that is 0.13 eV narrower. The list leaves out the state without moments, which lies at +524.", "Parallel spins gain 53 meV per Np on leaving the crystal's symmetry, under which the electrons share a degenerate level's orbitals equally. That comes from filling some of those orbitals rather than others, together with the distortion, and mostly from the filling if the atoms hardly move. The comparison of the orders allows for it.", "Spin–orbit coupling, which the search of orders leaves out, splits an f shell's levels by itself, so the real crystal may gain nothing by distorting.", "In its magnetic order, a distortion shifts atoms by up to 0.09 Å, which is averaged out in the structure that is given. Before that averaging, 2/3 of Np has 6 O (2 at 1.96, 2 at 2.11 and 2 at 2.19 Å) and 1/3 has 6 O (2 at 1.95 and 4 at 2.28 Å)."]}}